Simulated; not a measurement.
{"formula": "Mg", "space_group": "Im-3m", "property": "phonon-limited electrical resistivity", "method": {"name": "Harmonic phonons and their coupling to the electrons by linear response in r²SCAN, without spin–orbit coupling, and then the Boltzmann equation, whose result our own script scales to the converged plasma energy", "program": "dft", "known_error": "In our tests it gave 0.8 to 1.4 times the measured resistivities of 15 elements, and over twice that of Cd."}, "notes": ["The mesh of phonons stands for a supercell 18 Å wide. The electrons' smearing of 0.4 eV, with which the phonons were calculated, can hide a weak charge-density wave. For the sums over the Fermi surface, the phonons and their coupling were interpolated onto a much denser mesh.", "The wire is a square one along an edge of the cubic cell, whose walls scatter every electron diffusely. Wires in other directions may differ: in our two tests on cubic metals, they gave up to 7% more in NiAl, and about twice as much in ReO₃.", "In our tests on 20 superconductors, λ in r²SCAN was typically 1.5 times the value inferred from experiment.", "The remaining notes are on the crystal's structure and ground state.", "A real form can lie above another if it is made at high pressure or temperature. DFT can also misrank two forms, as r²SCAN puts rutile above anatase, and hcp Co above bcc."], "values": {"resistivity_300K_microohm_cm": 6.4, "resistivity_rise_300K_percent_per_K": 0.35, "resistivity_77K_microohm_cm": 1.3, "resistivity_of_8nm_wire_along_best_of_three_axes_300K_microohm_cm": 17, "current_weighted_mean_free_path_300K_nm": 16, "drude_lifetime_300K_fs": 11, "electronic_thermal_conductivity_by_wiedemann_franz_300K_W_per_m_K": 110, "plasma_energy_eV": 8.3, "root_mean_square_fermi_speed_1e6_m_per_s": 1.23, "states_of_both_spins_at_fermi_level_per_eV_per_atom": 0.39, "electron_phonon_coupling_lambda": 0.43, "transport_electron_phonon_coupling": 0.41, "phonon_energy_below_which_half_of_the_transport_coupling_lies_meV": 7.7, "phonon_energy_below_which_half_of_the_resistivity_at_77K_lies_meV": 5.3}, "measured": ["Measured on Mg (hcp, P63/mmc): electron–phonon coupling constant 0.29 (tunnelling, proximity tunnel effect).", "Measured on Mg (P63/mmc): electron–phonon coupling constant 0.35 (empirical, from tunnelling, Tc and specific heat).", "Measured on Mg (P63/mmc): resistivity 4.39 μΩ cm (polycrystal, 293 K, handbook value).", "Measured on Mg (P63/mmc): resistivity 4.46 μΩ cm (298 K, 99.80% pure).", "Measured on Mg (hcp, P63/mmc): resistivity 4.46 μΩ cm (293 K)."], "structure": {"cell": {"a": 3.558}, "sites": [["Mg", "2a", 0, 0, 0]], "relaxed_in": "r²SCAN", "starting_structure": "a calculated one from the Materials Project"}, "ground_state": {"method": "r²SCAN", "program": "dft", "energy_above_hull_meV_per_atom": 29, "magnetic_order": "none"}, "notes_on_the_results": {"notes": ["In μΩ cm, the resistivity is 1207 times the transport coupling, λ_tr, over the square of the plasma energy in eV, times 0.97 for how fully 300 K excites the phonons, and times 0.92 for the rest: the current favours the states that scatter least, and the bands change within kT of the Fermi level. The rise with temperature and the value at 77 K are by Ziman's formula, which at 77 K lay 10 to 80% above the full Boltzmann equation in our tests.", "The mean free path isn't scaled to the converged plasma energy, and its convergence with the mesh for the Fermi surface wasn't checked. With an eighth of the points on the mesh for the Fermi surface, the resistivity comes out 9% higher, and the wire's differs by 4%. That is usually mostly the coarser mesh's own error, and no error bar. The full mesh's density of states is within 3% of the converged one. There were 2 runs, in which the phonons' mesh, the k-points and the Fermi surface's mesh stood for supercells of the following widths. At 15, 46 and 117 Å, the softest phonons depended much on their interpolation, and λ was 0.41. The run at 18, 55 and 136 Å gave this result. Since another run had very soft or imaginary phonons, the crystal may be nearly unstable, and the result is rougher than usual.", "The remaining notes are on the crystal's structure and ground state.", "The crystal lies 29 meV per atom above another structure of this formula, a measured one (COD 9012001) in space group P6_3/mmc."]}, "run_times": {"this_property": ["r²SCAN single point (1 atom, 8×8×8 k-mesh): 4 s on 4 vCPUs (Intel Xeon).", "r²SCAN relaxation, 2 runs (1 atom, 2 steps): 7 s (16×16×16 k-mesh) and 8 s (8,788 k-points) on 4 vCPUs (Intel Xeon).", "r²SCAN DFPT electron–phonon coupling with its ground state, Boltzmann resistivity and Eliashberg equations, 2 runs (1 atom): 68 s (15×15×15 k-mesh, 5×5×5 q-mesh, 38×38×38 fine k- and q-mesh) and 1.9 min (18×18×18 k-mesh, 6×6×6 q-mesh, 44×44×44 fine k- and q-mesh) on 16 vCPUs (Intel Xeon).", "Together these used 50 vCPU-minutes."]}}